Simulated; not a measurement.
{"formula": "Zr5Ge2Te2", "space_group": "Cmce", "property": "optical response and colour of a metal", "method": {"name": "r²SCAN", "program": "dft", "known_error": "In our tests on 21 metals, its reflectance near 633 nm missed the measured one by 4 percentage points in the median, but by 19 to 28 in copper, TiN and AuAl₂, and in an earlier test by 38 in VN."}, "notes": ["The spectrum is that of independent particles, without local fields or spin–orbit coupling. The free electrons' damping isn't calculated, but taken as 0.1 eV. The transitions between bands are smeared by 0.1 eV, and their lifetimes, which would smooth peaks and dips, are left out.", "A reflectance is a flat surface's at normal incidence, and the colour is that of its mirror reflection in daylight. They and ε are means over polarisations. The film is free-standing and has that mean ε, and the sunlight is AM1.5G. The sphere is far smaller than the wavelength, and a value for a range is a mean over photon energy.", "The lowest plasmon is taken as the first energy at which ε₁ rises through zero with an ε₂ under 2, or under 5 if that zero is sharp. The strongest peak of energy loss can lie far higher. Over 8 eV ε₁ often grazes zero, so the plasmon can be many eV wide, and another zero could have counted. Its energy hasn't been tested against measurement."], "structure": {"cell": {"a": 14.685, "b": 7.267, "c": 7.229}, "sites": [["Zr", "4a", 0, 0, 0], ["Zr", "16g", 0.123, 0.1649, 0.332], ["Ge", "8f", 0, 0.1309, 0.63], ["Te", "8d", 0.2056, 0, 0]], "relaxed_in": "r²SCAN", "starting_structure": "a calculated one from the Alexandria database"}, "values": {"unscreened_plasma_energy_of_free_electrons_eV": 1.51, "least_unscreened_plasma_energy_over_polarisations_eV": 1.29, "polarisation_of_plasmon_and_onset": "along c", "lowest_plasmon_eV": 17.86, "interband_onset_eV": null, "reflectance_percent": {"450 nm": 42, "550 nm": 45, "633 nm": 50, "650 nm": 50}, "permittivity_at_633_nm": {"ε1": 0.18, "ε2": 16}, "interband_ε2": {"0.5 eV": 93, "0.75 eV": 44, "1 eV": 37, "1.25 eV": 30, "1.5 eV": 21, "2 eV": 15, "3 eV": 11, "5 eV": 10}, "colour_CIELAB": {"L*": 73, "a*": 3, "b*": 4, "C*": 5}, "sunlight_absorbed_by_an_opaque_piece_percent": 47, "daylight_through_a_10_nm_film_percent": 33, "width_of_hyperbolic_range_eV": 0.0, "absorption_of_a_small_sphere_in_water_um2_per_um3": {"400 to 700 nm": 17, "700 to 1350 nm": 6.0}, "mean_interband_ε2_from_800_to_2500_nm": 40}, "ground_state": {"method": "r²SCAN", "program": "dft", "energy_above_hull_meV_per_atom": 31, "magnetic_order": "none"}, "notes_on_the_results": {"notes": ["The free electrons' plasma energy is 1.51 eV (1.5 along a, 1.3 along b and 1.7 along c). The plasmon is given for light polarised along c, where the crystal conducts best. That polarisation's ε₁ first rises through zero at 2.34 eV, but with an ε₂ of 12 that is too damped to count as a plasmon. The lowest zero that is sharp, or has little loss, is the plasmon at 17.86 eV.", "Up to 8 eV, the mean ε₂ of the transitions between bands has a local peak of 12 at 5.7 eV. For light polarised along c, the ε₂ of the transitions between bands is already over 1 at 0.3 eV, the lowest energy that is looked at, so no onset is given. A clear window, in which it stays under 1 just above the plasmon, is looked for only where the plasmon lies under 5 eV.", "At 633 nm, by axis, ε is 3.2 + 14i along a, −2.1 + 17i along b and −0.56 + 16i along c. Depending on the polarisation, it reflects 44% along a, 54% along b and 51% along c, a contrast of 10 points.", "The absorption of a small sphere of it in water has no strong, clear peak between 0.5 and 5 eV, but rises to 36 μm² per μm³ by 5 eV. The sphere's plasmon needs ε₁ near −3.5 and a small ε₂.", "From 1.49 eV to 2.33 eV, ε₁ is negative for one polarisation and positive for another, and that is the widest of several such stretches. But to count as hyperbolic it has to be larger in size than ε₂ in both, and no such range is 0.05 eV wide. Within that stretch it comes nearest at 2.04 eV, where ε is 3.9 + 13i along a, −2.2 + 15i along b and −1.1 + 16i along c."]}, "run_times": {"this_property": ["r²SCAN single point with independent-particle optics (18 atoms, 144 k-points, 36-point k-mesh for the optics, 280 bands, k·p interpolation between the k-points): 64 s on 16 vCPUs (AMD EPYC)."]}}